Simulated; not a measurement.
{"formula": "Ti5VRh6", "space_group": "Immm", "property": "plasma frequency and Fermi velocity", "method": {"name": "r²SCAN", "program": "The DFT code and BoltzTraP2 26.3.1", "known_error": "In our tests on 28 metals, its plasma frequencies missed the measured ones by 13% in the median and were mostly too high, most of all in the magnets Fe and FeSn, at 1.7 and 2.6 times the measured."}, "notes": ["BoltzTraP2 interpolated the bands from 3572 irreducible k-points. The sums over the Fermi surface are at 300 K, without spin–orbit coupling, averaged over magnetic domains. The plasma frequency is Drude's, unscreened. All electrons are taken to have one mean free path λ, which isn't calculated. Correlations that make electrons heavier are left out.", "These are the figures of the magnetic order that is given, and can change much with that order.", "The remaining notes are on the crystal's structure and ground state.", "r²SCAN can give a metal moments that are too large, or that the real one lacks, and can choose the wrong order."], "values": {"plasma_frequency_eV": 2.76, "rms_fermi_velocity_1e5_m_per_s": 2.68, "resistivity_times_mean_free_path_1e-16_ohm_m2": 19.4, "lowest_plasma_frequency_eV": 2.38, "highest_plasma_frequency_eV": 3.2, "resistivity_times_mean_free_path_along_best_axis_1e-16_ohm_m2": 13.2, "resistivity_times_mean_free_path_along_worst_axis_1e-16_ohm_m2": 28.6}, "structure": {"cell": {"a": 4.184, "b": 6.865, "c": 12.188}, "sites": [["Ti", "2a", 0, 0, 0], ["Ti", "4i", 0, 0, 0.3581], ["Ti", "4j", 0.5, 0, 0.1839], ["V", "2d", 0.5, 0, 0.5], ["Rh", "4h", 0, 0.2834, 0.5], ["Rh", "8l", 0, 0.2299, 0.1671]], "relaxed_in": "r²SCAN", "starting_structure": "a calculated one from the Alexandria database"}, "ground_state": {"method": "r²SCAN", "program": "dft", "energy_above_hull_meV_per_atom": 0, "magnetic_order": "antiferromagnetic"}, "notes_on_the_results": {"notes": ["The plasma frequency is 3.20 eV along b, 2.63 along a and 2.38 along c, with a root mean square of 2.76. On their own k-mesh, these sums have 0.59 states per eV and atom at the Fermi level.", "The resistivity times λ is 13.2 × 10⁻¹⁶ Ω m² along b, 22.9 along a and 28.6 along c, with a harmonic mean of 19.4."]}, "run_times": {"this_property": ["r²SCAN single point with band energies, 31 runs (24 atoms, 240 k-points, spin-polarised): from 87 s (bands at 72 k-points) to 2.9 min (bands at 255 k-points) on 16 vCPUs (AMD EPYC), summing to 68 min.", "BoltzTraP2, band interpolation and Boltzmann transport, 4 runs (24 atoms): from 4 s (24 bands, 72 irreducible k-points) to 11 s (26 bands, 1,257 irreducible k-points) on 4 vCPUs (AMD EPYC), summing to 29 s.", "BoltzTraP2, band interpolation and Boltzmann transport (24 atoms, 26 bands, 3,572 irreducible k-points): 88 s on 32 vCPUs (Intel Xeon).", "Together these used 19 vCPU-hours."]}}